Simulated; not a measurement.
{"formula": "BaAu2Zn", "space_group": "R-3m", "property": "Bader charges", "method": {"name": "r²SCAN, with Bader's analysis of the density", "program": "our DFT code", "known_error": "In our tests on over 100 crystals, our DFT code's and VASP's mean charges of an element differed by 0.01 e in the median, and by about 0.3 e at most, in perchlorates, where our DFT code's match a calculation with all the electrons."}, "notes": ["A Bader charge is not an oxidation state: in a salt it's usually smaller, and in an alloy it also counts how the atoms share the space.", "Our own script averages the atoms' charges, and gives any maximum of the density on a bond between two like atoms of a non-metal or metalloid to those atoms.", "Electrons between the atoms, as in an electride, count as an atom's unless the density has a maximum there.", "The values leave out spin–orbit coupling."], "structure": {"cell": {"a": 4.578, "c": 16.792}, "sites": [["Ba", "3a", 0, 0, 0], ["Au", "6c", 0, 0, 0.2026], ["Zn", "3b", 0, 0, 0.5]], "relaxed_in": "r²SCAN", "starting_structure": "a calculated one from the Alexandria database"}, "values": {"mean_charges_e": {"Ba": 1.33, "Au": -0.85, "Zn": 0.37}, "mean_basin_volumes_Å3": {"Ba": 28.0, "Au": 28.3, "Zn": 17.0}}, "ground_state": {"method": "r²SCAN", "program": "our DFT code", "energy_above_hull_meV_per_atom": 46, "magnetic_order": "none"}, "run_times": {"this_property": ["Our DFT code, r²SCAN single point with Bader charges (4 atoms, 2,646 k-points): 24 s on 4 vCPUs (AMD EPYC)."]}}